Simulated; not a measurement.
{"formula": "NiCoSe4", "space_group": "P2/m", "property": "relaxed structure and formation energy", "method": {"name": "r²SCAN+rVV10", "program": "dft", "known_error": "On layered crystals in our tests, it missed measured formation enthalpies by 0.08 eV per atom and volumes by 1.9% on average. Its competing phases and elements may have used any of our builds. Put on one zero, their energies agreed within 0.13 meV per atom in nine of ten, but about one magnetic run in fifty ended in another state."}, "notes": ["A learned potential took the relaxation's first steps, and DFT finished it. No distortion of lower symmetry was looked for, except any that an order of spins or orbitals brings, so the crystal may be unstable against one.", "The hull is built from a list of measured and predicted phases of these elements, in the same method. Most of those were relaxed by a learned potential and then loosely by DFT, which in a few left the potential's cell as it was.", "In our tests the cohesive energies of 22 transition metals missed by 0.4 eV per atom on average, and a compound carries its elements' errors in proportion.", "The states at the Fermi level are averaged over about 0.1 eV.", "A label such as Se1 counts that element's sites, in the structure's order.", "The formation energy is relative to ferromagnetic fcc Ni, ferromagnetic fcc Co (lower in r²SCAN+rVV10 than its usual form) and trigonal Se."], "structure": {"cell": {"a": 4.989, "b": 3.527, "c": 6.094, "beta": 91.57}, "sites": [["Ni", "1a", 0, 0, 0], ["Co", "1f", 0, 0.5, 0.5], ["Se", "2m", 0.2474, 0, 0.3461], ["Se", "2n", 0.2384, 0.5, 0.837]], "relaxed_in": "r²SCAN+rVV10", "before_relaxation": {"source": "a calculated one from the Alexandria database", "space_group": "P2/m", "cell": {"a": 5.045, "b": 3.575, "c": 6.172, "beta": 92.03}, "sites": [["Ni", "1a", 0, 0, 0], ["Co", "1f", 0, 0.5, 0.5], ["Se", "2m", 0.2441, 0, 0.3498], ["Se", "2n", 0.2356, 0.5, 0.8379]]}}, "values": {"formation_energy_eV_per_atom": -0.344, "energy_above_hull_meV_per_atom": 10, "cohesive_energy_eV_per_atom": 3.8, "band_gap_eV": 0.0, "states_at_fermi_level_per_eV_per_atom": 0.33, "unenhanced_sommerfeld_coefficient_mJ_per_K2_per_mol_of_atoms": 0.77, "density_g_per_cm3": 6.72, "volume_Å3_per_atom": 17.86, "magnetic_order": "none", "dimensions_of_bonding": 2, "is_polar": false, "nearest_neighbours_Å": {"Co–Se": 2.34, "Ni–Se": 2.36}, "neighbours": {"Ni": "6 Se (4 at 2.36 and 2 at 2.41 Å) [NiSe₆ octahedron, angles 83 to 97°]", "Co": "6 Se (2 at 2.34 and 4 at 2.36 Å) [CoSe₆ octahedron, angles 83 to 97°]", "Se1": "2 Co at 2.36 Å and 1 Ni at 2.41 Å", "Se2": "1 Co at 2.34 Å and 2 Ni at 2.36 Å"}, "shortest_distances_of_other_pairs_Å": {"Ni–Co": 3.52, "Ni–Ni": 3.53, "Co–Co": 3.53}, "lowest_mixture_of_other_formulas": [{"formula": "CoSe2", "space_group": "Pnnm", "share_of_atoms": 0.5, "formation_energy_eV_per_atom": -0.363, "structure_is_from": "the Materials Project"}, {"formula": "NiSe2", "space_group": "Pa-3", "share_of_atoms": 0.5, "formation_energy_eV_per_atom": -0.346, "structure_is_from": "the Materials Project"}], "energy_above_that_mixture_meV_per_atom": 10}, "notes_on_the_results": {"notes": ["Through its 6 Se, Ni shares edges with 2 Ni and 4 Co. Through its 6 Se, Co shares edges with 4 Ni and 2 Co.", "The strongest bonds, judged by their lengths, form layers, and the shortest contact between those is Se–Se at 3.10 Å.", "Another structure of this formula, one from the Materials Project in space group P2_1/c, lies 2 meV per atom below the crystal, which counts as a tie, and its volume is about 3% smaller.", "The relaxed crystal is itself among the listed phases, one built by analogy with a form of NiCoTe₄.", "No lower state came from starting with parallel or opposed spins."]}, "run_times": {"relaxation_and_ground_state": ["The learned potential PET-OMat, first guess at the structure, which DFT may not use (6 atoms): 14 s on 4 vCPUs (AMD EPYC).", "r²SCAN+rVV10 single point, 6 runs (6 atoms): from 10 s to 21 s (both of those: 432 k-points, light settings) on 4 vCPUs, summing to 87 s.", "r²SCAN+rVV10 single point, 22 runs (spin-polarised, light settings): from 8 s (6 atoms, 420 k-points) to 23 s (12 atoms, 180 k-points) on 16 vCPUs (AMD EPYC), summing to 5.1 min.", "r²SCAN+rVV10 relaxation, 2 runs (6 atoms, 7 steps): 14 s (336 k-points) and 17 s (800 k-points) on 16 vCPUs (AMD EPYC).", "r²SCAN+rVV10 single point with band energies (6 atoms, 420 k-points, bands at 547 k-points): 11 s on 16 vCPUs (AMD EPYC).", "Together these used 99 vCPU-minutes."]}}